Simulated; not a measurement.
{"formula": "La2Pd3Cu", "space_group": "Pmm2", "property": "electric field gradients and quadrupole couplings", "method": {"name": "r²SCAN", "program": "our DFT code", "known_error": "In our tests on 74 crystals, 83 quadrupole couplings of various elements lay typically 10% from the measured ones, and within 25% four times in five, though small ones can be far off."}, "notes": ["The gradients are for atoms at rest. Vzz is the tensor's principal value of largest size. A coupling is the size of eQVzz/h, for the isotope's tabulated quadrupole moment Q (Stone, IAEA, INDC(NDS)-0833, 2021). A site's number counts its element's sites in the structure's order."], "caution": "Some of these results are doubtful; see the notes after them.", "values": {"sites": {"La1": {"Vzz_1e21_V_per_m2": 1.31, "asymmetry": 0.72, "isotope": "139La", "quadrupole_coupling_size_MHz": 6.51, "highest_NQR_line_MHz": 1.32}, "La2": {"Vzz_1e21_V_per_m2": -1.88, "asymmetry": 0.02, "isotope": "139La", "quadrupole_coupling_size_MHz": 9.37, "highest_NQR_line_MHz": 2.01}, "Pd1": {"Vzz_1e21_V_per_m2": 10.1, "asymmetry": 0.46, "isotope": "105Pd", "quadrupole_coupling_size_MHz": 161, "highest_NQR_line_MHz": 46.5}, "Pd2": {"Vzz_1e21_V_per_m2": 7.22, "asymmetry": 0.05, "isotope": "105Pd", "quadrupole_coupling_size_MHz": 115, "highest_NQR_line_MHz": 34.5}, "Pd3": {"Vzz_1e21_V_per_m2": 9.54, "asymmetry": 0.37, "isotope": "105Pd", "quadrupole_coupling_size_MHz": 152, "highest_NQR_line_MHz": 44.5}, "Cu": {"Vzz_1e21_V_per_m2": 5.89, "asymmetry": 0.15, "Vzz_axis": "along a", "isotope": "63Cu", "quadrupole_coupling_size_MHz": 31.3, "highest_NQR_line_MHz": 15.7}}}, "structure": {"cell": {"a": 3.844, "b": 4.409, "c": 7.819}, "sites": [["La", "1a", 0, 0, 0], ["La", "1b", 0, 0.5, 0.4861], ["Pd", "1c", 0.5, 0, 0.3361], ["Pd", "1c", 0.5, 0, 0.6777], ["Pd", "1d", 0.5, 0.5, 0.1389], ["Cu", "1d", 0.5, 0.5, 0.821]], "relaxed_in": "r²SCAN", "starting_structure": "a calculated one from the Alexandria database"}, "ground_state": {"method": "r²SCAN", "program": "our DFT code", "energy_above_hull_meV_per_atom": 50, "magnetic_order": "none"}, "notes_on_the_results": {"notes": ["By Löwdin's projections, Cu's d orbitals hold 9.75 electrons, and dxy + dx²−y² − (dxz + dyz)/2 − dz² is −0.02, with z along the axis of Vzz. These counts move charge from anions to cations, so they compare only between sites with like neighbours, and to about 0.03 electron. A positive imbalance makes Vzz more positive, but uneven p orbitals, which aren't counted, often outweigh it.", "The gradient at Pd1, Pd2 and Pd3 is what is left of large parts that cancel. In our repeats of gradients over 0.3 × 10²¹ V/m² that passed our other checks, our DFT code's and VASP's sizes differed by over a quarter at 3 of 36 sites of Pd and 12 of 55 of Pt.", "At La1, La2, Pd1, Pd2 and Pd3, a coarser mesh of k-points may change the gradient by up to a quarter, or by 0.04 × 10²¹ V/m² where it is small."]}, "run_times": {"this_property": ["Our DFT code, r²SCAN single point with electric field gradients (6 atoms, 3,060 k-points): 42 s on 16 vCPUs (AMD EPYC).", "Our DFT code, r²SCAN single point with electric field gradients (6 atoms, 1,430 k-points): 76 s on 4 vCPUs (AMD EPYC).", "Our DFT code, r²SCAN single point (6 atoms, 700 k-points): 47 s on 4 vCPUs (AMD EPYC).", "Together these used 19 vCPU-minutes."]}}